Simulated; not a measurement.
{"formula": "GdCuGe", "space_group": "P6_3/mmc", "property": "Mössbauer parameters", "of": {"nucleus": "155Gd"}, "method": {"name": "r²SCAN", "program": "dft", "known_error": "In our tests its isomer shifts missed 17 measured ones by 0.02 mm/s on average, of a range of 0.7."}, "notes": ["The parameters are for atoms at rest. Velocities are for the γ ray of 86.5 keV. The coupling is eQVzz, for the ground level's tabulated quadrupole moment Q of +1270 mb (Stone, IAEA, INDC(NDS)-0833, 2021).", "The isomer shift is against a source in SmPd₃, from the density at the nucleus by a straight line that is fitted to the measured shifts of 17 sites. Thirteen of those sites are in closely related silicides, and none is in an oxide. In our tests on three metals, Vzz was 0.4 to 1.6 times the measured one.", "Spin–orbit coupling is left out, which can move the gradients at and beside Gd. In our tests it moved some heavy elements' by next to nothing, and Bi's in Bi₂Se₃ by over half.", "The gradients are those of the magnetic state, whose order, uneven filling of the orbitals or slight distortion can give a site a gradient or an asymmetry that the structure's symmetry forbids.", "The remaining notes are on the crystal's structure and ground state.", "r²SCAN can choose the wrong magnetic order in a metal."], "caution": "The crystal's structure or ground state is in some doubt; see the notes after the results.", "values": {"sites": {"Gd": {"isomer_shift_mm_per_s": 0.51, "quadrupole_coupling_mm_per_s": -0.99, "Vzz_1e21_V_per_m2": -2.24, "asymmetry": 0, "Vzz_axis": "along c"}}}, "structure": {"cell": {"a": 4.205, "c": 7.67}, "sites": [["Gd", "2a", 0, 0, 0], ["Cu", "2c", "1/3", "2/3", 0.25], ["Ge", "2d", "1/3", "2/3", 0.75]], "relaxed_in": "r²SCAN", "starting_structure": "a calculated one from the Open Quantum Materials Database"}, "ground_state": {"method": "r²SCAN", "program": "dft", "energy_above_hull_meV_per_atom": 0, "magnetic_order": "antiferromagnetic", "kind_of_order_is_decided_in_this_method": false}, "notes_on_the_results": {"notes": ["No hyperfine field is given, since in our tests at Eu and Gd its contact part was 3 to 8 times the whole measured field.", "The remaining notes are on the crystal's structure and ground state.", "The magnetic order is undecided, since the lowest states are too close to rank with confidence."]}, "run_times": {"this_property": ["r²SCAN single point with electric field gradients, 2 runs (12 atoms, spin-polarised): 38 s (576 k-points) and 51 s (1,125 k-points) on 16 vCPUs (AMD EPYC)."]}}